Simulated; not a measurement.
{"formula": "Sc6CoZn3", "space_group": "P2_1/m", "property": "Bader charges", "method": {"name": "r²SCAN, with Bader's analysis of the density", "program": "our DFT code", "known_error": "In our tests on over 100 crystals, our DFT code's and VASP's mean charges of an element differed by 0.01 e in the median, and by about 0.3 e at most, in perchlorates, where our DFT code's match a calculation with all the electrons."}, "notes": ["Sites are numbered by element in the order of the structure's list, and are given only where an element's atoms differ by 0.05 e or more.", "A Bader charge is not an oxidation state: in a salt it's usually smaller, and in an alloy it also counts how the atoms share the space.", "Our own script averages the atoms' charges, and gives any maximum of the density on a bond between two like atoms of a non-metal or metalloid to those atoms.", "Electrons between the atoms, as in an electride, count as an atom's unless the density has a maximum there.", "The remaining notes are on the crystal's structure and ground state.", "r²SCAN puts the magnetic metals Cr, Fe and Co too low in energy beside many of their compounds, so one that has been made can seem unstable, most of all where that element is among its competing phases.", "r²SCAN can give a metal moments that are too large, or that the real one lacks, and can choose the wrong order."], "caution": "The crystal's structure or ground state is in some doubt; see the notes after the results.", "values": {"mean_charges_e": {"Sc": 1.29, "Co": -2.49, "Zn": -1.76}, "charges_of_unlike_sites_e": {"Sc1": 1.34, "Sc2": 1.39, "Sc3": 1.16, "Sc4": 1.21, "Sc5": 1.34, "Sc6": 1.32, "Zn1": -1.46, "Zn2": -2.2, "Zn3": -1.61}, "mean_basin_volumes_Å3": {"Sc": 13.3, "Co": 28.6, "Zn": 27.3}}, "structure": {"cell": {"a": 8.176, "b": 4.728, "c": 10.466, "beta": 109.76}, "sites": [["Sc", "2e", 0.0236, 0.25, 0.4114], ["Sc", "2e", 0.268, 0.25, 0.0024], ["Sc", "2e", 0.3732, 0.25, 0.346], ["Sc", "2e", 0.3844, 0.25, 0.6417], ["Sc", "2e", 0.6503, 0.25, 0.1711], ["Sc", "2e", 0.8276, 0.25, 0.8353], ["Co", "2e", 0.5419, 0.25, 0.904], ["Zn", "2e", 0.0905, 0.25, 0.7209], ["Zn", "2e", 0.7327, 0.25, 0.5303], ["Zn", "2e", 0.9786, 0.25, 0.1312]], "relaxed_in": "r²SCAN", "starting_structure": "a calculated one from the Alexandria database"}, "ground_state": {"method": "r²SCAN", "program": "our DFT code", "energy_above_hull_meV_per_atom": 53, "magnetic_order": "ferromagnetic", "kind_of_order_is_decided_in_this_method": false}, "notes_on_the_results": {"notes": ["The remaining notes are on the crystal's structure and ground state.", "The magnetic order is undecided, since the lowest states are too close to rank with confidence."]}, "run_times": {"this_property": ["Our DFT code, r²SCAN single point with Bader charges (20 atoms, 240 k-points, spin-polarised): 4.8 min on 16 vCPUs (Intel Xeon)."]}}